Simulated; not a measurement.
{"formula": "Ti3Si", "space_group": "P4_2/n", "property": "vacancy", "of": {"defect": "Si vacancy", "charge": 0}, "method": {"name": "r²SCAN supercell, relaxed in a fixed cell", "program": "dft", "known_error": "In 25 pure metals the vacancy's energy was 0.3 eV from the measured one on average and up to 1.1 eV off; no alloy or metallic compound was checked, and of magnetic compounds only two oxides, whose O vacancies were 0.3 and 0.9 eV too high."}, "notes": ["It is in an antiferromagnetic supercell of 64 atoms that repeats every 10.2 Å.", "In the compound the chemical potential of Si is at most its element's, and wherever it is lower, the vacancy costs less by as much.", "The remaining notes are on the crystal's structure and ground state.", "r²SCAN can give a metal moments that are too large, or that the real one lacks, and can choose the wrong order."], "values": {"formation_energy_with_its_atom_put_in_its_element_eV": 3.85, "the_same_with_no_atom_moved_eV": 3.92, "element_as": "Si (space group Fd-3m)", "change_of_net_moment_muB": 1.2}, "structure": {"origin_choice": 2, "cell": {"a": 10.14, "c": 5.095}, "sites": [["Ti", "8g", 0.0334, 0.5704, 0.2464], ["Ti", "8g", 0.1068, 0.2203, 0.0289], ["Ti", "8g", 0.1414, 0.6677, 0.7167], ["Si", "8g", 0.0456, 0.2063, 0.536]], "relaxed_in": "r²SCAN", "starting_structure": "a calculated one from the Materials Project"}, "ground_state": {"method": "r²SCAN", "program": "dft", "energy_above_hull_meV_per_atom": 8, "magnetic_order": "antiferromagnetic"}, "notes_on_the_results": {"notes": ["Relaxing moves the nearest atoms: 9 Ti by between 0.10 Å inwards and 0.03 Å outwards.", "A learned potential (PET-OMat) gave DFT its first guess, and found no other low minimum by pushing the atoms around this vacancy."]}, "run_times": {"this_property": ["The learned potential PET-OMat, relaxations of a supercell with a vacancy (63 atoms, 1 defect position): 63 s on 16 vCPUs (AMD EPYC).", "r²SCAN relaxation in a fixed cell, 2 runs (3×3×3 k-mesh, spin-polarised, 4 steps): 2.7 min (64 atoms) and 7.5 min (63 atoms) on 16 vCPUs.", "r²SCAN single point, 4 runs (spin-polarised): from 54 s (32 atoms, 54 k-points) to 8.4 min (63 atoms, 160 k-points) on 16 vCPUs (AMD EPYC), summing to 13 min.", "Together these used 6.5 vCPU-hours.", "Its runs, timed or not, include those on the perfect crystal, but not any shared ones behind its element's energy."]}}